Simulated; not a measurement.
{"formula": "Ba", "space_group": "Im-3m", "property": "sound speeds, the Debye temperature, and rough estimates of the thermal conductivity", "method": {"name": "Christoffel's equation for sound, starting from the crystal as relaxed in revPBE+D3", "program": "dft", "run_in": "revPBE+D3", "by_quantity": ["Debye temperature, longitudinal speed of sound, transverse speed of sound: revPBE+D3, from the elastic constants"], "in_general": "The elastic constants, from strained cells in the ground state's own method, give the speeds and the Debye temperature. Cahill's model gives the conductivity of a glass, and Slack's formula a rough one for the crystal, with no scattering calculated and the anharmonicity guessed from Poisson's ratio. In our test on 51 measured crystals, with r²SCAN's elastic constants, Slack's was typically off by a factor of 2.6, either way. The ground state's own program gives the stresses. Our own scripts fit the elastic constants to them, and apply the published formulas."}, "values": {"longitudinal_sound_speed_of_a_polycrystal_in_km/s": 2.1, "shear_sound_speed_of_a_polycrystal_in_km/s": 1.27, "Debye_mean_of_the_sound_speeds_in_km/s": 1.34, "highest_sound_speed_in_any_direction_in_km/s": 2.47, "lowest_sound_speed_in_any_direction_in_km/s": 0.82, "acoustic_impedance_of_a_polycrystal_in_MRayl": 7.9, "Debye_temperature_from_the_elastic_constants_in_K": 102, "least_lattice_thermal_conductivity_at_300_K_by_Cahill's_model_in_W/(m_K)": 0.17, "lattice_thermal_conductivity_at_300_K_by_Slack's_formula_in_W/(m_K)": null}, "structure": {"cell": {"a": 4.954}, "sites": [["Ba", "2a", 0, 0, 0]], "relaxed_in": "revPBE+D3", "starting_structure": "a measured one from the Crystallography Open Database"}, "notes_on_the_results": {"notes": ["Sound, from the elastic constants by the DFT code's revPBE+D3: in a polycrystal 2.10 km/s lengthwise and 1.27 in shear, from a bulk modulus of 8.5 GPa, a shear modulus of 6.1 GPa and a density of 3.75 g/cm³. Its acoustic impedance is 7.9 MRayl.", "The three waves' speeds in km/s are 1.78, 1.70 and 1.70 along a. Over all directions they range from 0.82 to 2.47.", "Debye temperature: 102 K, from a mean speed of 1.34 km/s, which is over the single crystal's directions and weights the slowest waves most.", "Cahill's model gives 0.17 W/(m K) at 300 K for the conductivity that its lattice would have as a glass, which is roughly the least that it could have.", "In revPBE+D3 it is a metal, whose electrons carry and scatter heat, so Slack's estimate is left out."]}, "run_times": {"this_calculation": ["revPBE+D3 relaxation in a fixed cell for the elastic constants, 2 runs (1 atom, 19×19×19 k-mesh, 1 step): 8 s each on 4 vCPUs (AMD EPYC)."]}}